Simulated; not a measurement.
{"formula": "Cs2BaZn3F12", "space_group": "R-3m", "property": "plasma frequency and Fermi velocity", "method": {"name": "r²SCAN", "program": "The DFT code and BoltzTraP2 26.3.1", "known_error": "In our tests on 28 metals, its plasma frequencies missed the measured ones by 13% in the median and were mostly too high, most of all in the magnets Fe and FeSn, at 1.7 and 2.6 times the measured."}, "notes": ["BoltzTraP2 interpolated the bands from 580 irreducible k-points. The sums over the Fermi surface are at 300 K, without spin–orbit coupling. The plasma frequency is Drude's, unscreened. All electrons are taken to have one mean free path λ, which isn't calculated. Correlations that make electrons heavier are left out.", "These are the figures of the magnetic order that is given, and can change much with that order.", "The remaining notes are on the crystal's structure and ground state.", "Without a U, r²SCAN can turn an insulating oxide or halide with moments into a metal.", "r²SCAN can give a metal moments that are too large, or that the real one lacks, and can choose the wrong order."], "caution": "Some of these results are doubtful; see the notes after them.", "structure": {"cell": {"a": 7.602, "c": 17.664}, "sites": [["Cs", "6c", 0, 0, 0.393], ["Ba", "3a", 0, 0, 0], ["Zn", "9d", 0.5, 0, 0.5], ["F", "18h", 0.124, 0.876, 0.1486], ["F", "18h", 0.1482, 0.8518, 0.728]], "relaxed_in": "r²SCAN", "starting_structure": "a calculated one from the Alexandria database"}, "values": {"plasma_frequency_eV": 1.07, "rms_fermi_velocity_1e5_m_per_s": 1.76, "resistivity_times_mean_free_path_1e-16_ohm_m2": 78.6, "lowest_plasma_frequency_eV": 0.16, "highest_plasma_frequency_eV": 1.31, "resistivity_times_mean_free_path_along_best_axis_1e-16_ohm_m2": 52.8, "resistivity_times_mean_free_path_along_worst_axis_1e-16_ohm_m2": null, "spin_polarisation_of_current_percent": -100}, "ground_state": {"method": "r²SCAN", "program": "dft", "energy_above_hull_meV_per_atom": 13, "magnetic_order": "ferromagnetic", "kind_of_order_is_decided_in_this_method": false}, "notes_on_the_results": {"notes": ["The plasma frequency is 1.31 eV in the ab plane and 0.16 along c, with a root mean square of 1.07.", "The resistivity times λ is 52.8 × 10⁻¹⁶ Ω m² in the ab plane and 3100 along c, with a harmonic mean of 78.6. A product of over 999 isn't given as a value, since it is only rough, and the k-mesh's noise can make it far too low.", "The mean plasma frequency is 0.00 eV for the majority spin and 1.07 eV for the minority spin, which add in squares. In these sums the two spins have 0.00 and 0.23 states per eV and atom. With one relaxation time, the current's spin polarisation is 100%, in favour of the minority spin.", "A plasma frequency under 0.2 eV may be mostly the k-mesh's noise.", "The remaining notes are on the crystal's structure and ground state.", "The magnetic order is undecided, since the lowest states are too close to rank with confidence.", "The ground state's Fermi level lies about 0.3 eV below a gap of about 6.1 eV, with 2 holes between them for every 18 atoms."]}, "run_times": {"this_property": ["r²SCAN single point with band energies, 8 runs (18 atoms, 400 k-points, spin-polarised): from 14 s (bands at 44 k-points) to 2.0 min (bands at 290 k-points) on 16 vCPUs, summing to 8.9 min.", "BoltzTraP2, band interpolation and Boltzmann transport, 4 runs (18 atoms, 7 bands): from 3 s (44 irreducible k-points) to 6 s (580 irreducible k-points) on 4 vCPUs (Intel Xeon), summing to 16 s.", "Together these used 2.4 vCPU-hours."]}}